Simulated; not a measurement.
{"formula": "Cu2CrSe4", "space_group": "I-42m", "property": "lattice thermal conductivity", "of": {"temperature_K": 600}, "method": {"name": "the phonons' Boltzmann equation with three-phonon, four-phonon and isotope scattering, and wave-like tunnelling between branches, on forces from r²SCAN+rVV10", "program": "The DFT code, phono3py 4.13 and FourPhonon 1.3, with our own scripts for the force constants", "known_error": "In our test of r²SCAN+rVV10 near 300 K on 14 crystals of layers or chains, and none of molecules, it was typically a factor of 1.4 from the measured value, and mostly too high."}, "notes": ["The crystal is taken as perfectly ordered, and any mixing of its elements on one kind of site, as in a solid solution, would usually lower the conductivity, and greatly if their masses differ widely.", "The conductivity is a mean over directions, for the perfect lattice as it is at 0 K, whether or not that survives to this temperature.", "The force constants were fitted to the forces in 148 randomly displaced supercells, with Born charges found by perturbation theory with r²SCAN.", "Across weak bonds the value is the least sure: in three layered crystals, other random supercells moved it by 11 to 24%, and the ratio of the best direction to the worst by up to 37%.", "The strongest bonds set the cubic forces' share, which says little of a loosely held atom.", "The carriers' medians are weighted by the heat that each mode carries, and that of the free path needn't be the product of the other two. These medians follow whichever modes still carry the heat, so more scattering can raise them.", "The carriers' speed along a direction is only its part that way, and the figures that name no direction are of the mean.", "Branches are counted from the lowest at each wavevector.", "The phonons' mesh has 1,694 wavevectors, and a listed mode's share of the heat is that of all its equivalent wavevectors together. The modes nearest Γ also stand for the longer waves that the mesh misses, so their shares, and those of the lowest frequencies, depend on the mesh. The four-phonon rates are sampled at random, so the lifetime and share of a mode that is scattered mostly that way can be far off.", "Tunnelling between branches is in the conductivity, and is left out of the shares of the heat and of the medians.", "Wavevectors q are in the reciprocal axes of the conventional cell.", "The remaining notes are on the crystal's structure and ground state.", "r²SCAN+rVV10 puts Cu's and Ag's filled d levels too high, so such a compound's gap is typically 0.6 to 1.1 eV too narrow, and can close."], "values": {"conductivity_W_per_m_K": 2.1, "conductivity_by_axis_W_per_m_K": {"a": 2.8, "b": 2.8, "c": 0.65}, "isotopically_pure_conductivity_W_per_m_K": 2.1, "conductivity_in_100_nm_grains_W_per_m_K": 1.6, "conductivity_by_axis_within_one_100_nm_grain_W_per_m_K": {"a": 2.2, "b": 2.2, "c": 0.45}, "frequency_below_which_heat_is_carried_in_100_nm_grains_cm-1": {"50%": 47, "90%": 116}, "percent_of_heat_by_the_lowest_three_branches_in_100_nm_grains": 68, "lattice_thermal_diffusivity_mm2_per_s": 1.1, "isochoric_heat_capacity_MJ_per_m3_K": 1.86, "heat_carriers": {"median_free_path_nm": 21, "median_speed_km_per_s": 1.9, "median_lifetime_ps": 10.0, "percent_of_heat_capacity_that_carries_half_the_heat": 1.4}, "heat_carriers_along_the_best_direction": {"median_speed_km_per_s": 1.4, "median_lifetime_ps": 9.4, "percent_of_heat_capacity_that_carries_half_the_heat": 0.95}, "heat_carriers_along_the_worst_direction": {"median_speed_km_per_s": 1.1, "median_lifetime_ps": 18, "percent_of_heat_capacity_that_carries_half_the_heat": 0.22}, "frequency_below_which_heat_is_carried_cm-1": {"50%": 41, "90%": 99}, "percent_of_heat_by_frequency_cm-1": {"0 to 20": 12, "20 to 40": 37, "40 to 60": 25, "60 to 80": 8, "80 to 100": 9, "100 to 120": 1, "120 to 140": 4, "over 140": 3}, "percent_of_heat_by_branch": {"1": 14, "2": 27, "3": 34, "4": 6, "5": 3, "6": 8, "7 to 21": 8}, "modes_that_carry_the_most_heat": [{"branch": 3, "at": "q = (1/11, 0, 0)", "equivalent_wavevectors": 4, "frequency_cm-1": 23, "speed_km_per_s": 4.0, "lifetime_ps": 34, "percent_of_heat": 3.5}, {"branch": 3, "at": "q = (1/11, 0, 1/7)", "equivalent_wavevectors": 8, "frequency_cm-1": 25, "speed_km_per_s": 3.8, "lifetime_ps": 24, "percent_of_heat": 3.5}, {"branch": 2, "at": "q = (1/11, 0, 0)", "equivalent_wavevectors": 4, "frequency_cm-1": 11, "speed_km_per_s": 1.9, "lifetime_ps": 140, "percent_of_heat": 3.2}, {"branch": 3, "at": "q = (1/11, 1/11, 1/7)", "equivalent_wavevectors": 8, "frequency_cm-1": 31, "speed_km_per_s": 3.4, "lifetime_ps": 25, "percent_of_heat": 2.7}, {"branch": 3, "at": "q = (1/11, 1/11, 0)", "equivalent_wavevectors": 4, "frequency_cm-1": 30, "speed_km_per_s": 3.6, "lifetime_ps": 32, "percent_of_heat": 2.2}, {"branch": 3, "at": "q = (2/11, 1/11, 1/7)", "equivalent_wavevectors": 16, "frequency_cm-1": 48, "speed_km_per_s": 3.3, "lifetime_ps": 12, "percent_of_heat": 2.0}, {"branch": 3, "at": "q = (0, 0, 1/7)", "equivalent_wavevectors": 2, "frequency_cm-1": 11, "speed_km_per_s": 2.5, "lifetime_ps": 100, "percent_of_heat": 1.5}, {"branch": 3, "at": "q = (2/11, 0, 1/7)", "equivalent_wavevectors": 8, "frequency_cm-1": 46, "speed_km_per_s": 3.5, "lifetime_ps": 14, "percent_of_heat": 1.4}], "heat_capacity_weighted_anharmonic_linewidth_percent_of_frequency": 3.6, "that_linewidth_without_four_phonon_scattering_percent": 1.8, "cubic_forces_at_classical_thermal_displacements_percent_of_harmonic": 27, "four_phonon_percent_of_heat_carrying_phonons_scattering": 19, "tunnelling_percent_of_conductivity": 5}, "structure": {"cell": {"a": 5.379, "c": 10.548}, "sites": [["Cu", "4c", 0, 0.5, 0], ["Cr", "2a", 0, 0, 0], ["Se", "8i", 0.2344, 0.2344, 0.132]], "relaxed_in": "r²SCAN+rVV10", "starting_structure": "a guess, made by putting other elements into another crystal's structure, and relaxing or resizing it with learned potentials"}, "ground_state": {"method": "r²SCAN+rVV10", "program": "dft", "energy_above_hull_meV_per_atom": 144, "magnetic_order": "none"}, "notes_on_the_results": {"notes": ["The conductivity would be 27% higher without four-phonon scattering, and 4% lower in the relaxation-time approximation.", "Our own correction for the longest sound waves, which phono3py's mesh samples poorly, gives 9% of the conductivity.", "The grains' walls are taken to scatter every phonon. The conductivity in grains includes 0.11 W/(m K) of tunnelling, which was calculated again with the walls' scattering added to the modes' widths. The values by axis within one grain include tunnelling.", "Tunnelling isn't calculated again for the mean values without four-phonon scattering and with one isotope of each element, but is held at 0.11 W/(m K).", "By the fitted force constants, the lowest optical mode at Γ is 72 cm⁻¹, with 69% of its kinetic energy on Se and 30% on Cu; and the lowest mode of the waves that double the cell, at the zone-boundary point q = (0, 0, 1), is 32 cm⁻¹, moving the atoms mostly perpendicular to c, with 63% of its kinetic energy on Se, 27% on Cu and 10% on Cr. Under 40 cm⁻¹ the fit can be off by tens of cm⁻¹, and can hide a weak instability. A mode can be low because its atoms are heavy, so these shares needn't show which atom is held most loosely.", "A separate calculation of its harmonic spectrum, by frozen waves, found no imaginary mode at its own wavevectors."]}, "run_times": {"this_property": ["Drawing of randomly displaced supercells: 1 s on 4 vCPUs (AMD EPYC).", "r²SCAN+rVV10 single point, 152 runs: from 9 s (21 atoms, 32 k-points) to 74 s (35 atoms, 72 k-points) on 16 vCPUs, summing to 61 min.", "r²SCAN DFPT permittivity and Born charges with their ground state (7 atoms, 245 k-points, further k-points of its own for the field's response): 36 s on 16 vCPUs (AMD EPYC).", "phono3py and FourPhonon, phonon Boltzmann transport with three-phonon scattering and randomly sampled four-phonon processes, after a fit of force constants to given forces (7 atoms, 1,694 three-phonon q-points): 3.9 min on 16 vCPUs (AMD EPYC).", "Together these used 18 vCPU-hours."]}}